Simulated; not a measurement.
{"series": "Al0.67Sc0.33N with n Ga on cation sites, in a cell of 48 formula units, as a film at +3% strain", "what_changes": "the number n", "about": "These values are gathered from the members' own records, and the series may have further members that aren't given here. A pair of members is compared in the methods that have both. The methods disagree on it if two put it in opposite orders, each by more than any stated margin, and it's otherwise too close to tell if one is within that margin. Signs are counted likewise. A percentage is null where the mean size is within the margin. Agreement between methods doesn't show that they're right.", "quantities": [{"quantity": "the wurtzite phase's gap, in eV", "methods_and_checks": ["DFT, from structures that the learned potential PET-MAD proposed. Each semilocal functional has its own relaxations, and any other method is a single point on those of r²SCAN+rVV10. A film is a bulk cell, strained from its own composition's stress-free wurtzite phase. The gap counts a defect's level. The nearest checks against measurements follow. The HSE06 gap, against AlScN, AlBN, AlYN and ZnMgO films: 12% off on 13 values (mark 10%); the changes are 39% off; 7 of 8 go the right way. This missed our marks."], "members": [{"member": "n = 0 (Al32Sc16N48)", "r²SCAN+rVV10": 2.87, "r²SCAN": 2.97, "PBEsol": 2.3, "LDA": 2.17, "HSE06": 3.73}, {"member": "n = 4 (Al28Sc16Ga4N48)", "r²SCAN+rVV10": 2.91, "r²SCAN": 2.99, "PBEsol": 2.38, "LDA": 2.27, "HSE06": 3.77}, {"member": "n = 8 (Al24Sc16Ga8N48)", "r²SCAN+rVV10": 2.96, "r²SCAN": 3.03, "PBEsol": 2.46, "LDA": 2.37, "HSE06": 3.82}], "agreement": {"margin": 0.03, "all methods": {"on_each_member's_sign": {"agree": 3, "disagree": 0}, "on_each_pair's_order": {"agree": 2, "disagree": 0, "too_close_to_tell": 1}}, "r²SCAN against r²SCAN+rVV10": {"on_each_member's_sign": {"agree": 3, "disagree": 0}, "on_each_pair's_order": {"agree": 2, "disagree": 0, "too_close_to_tell": 1}, "mean_difference": 0.0833, "mean_absolute_difference_as_percent_of_the_mean_size": 2.9, "mean_absolute_difference_in_changes_between_members_as_percent_of_their_mean_size": 33.3}, "PBEsol against r²SCAN+rVV10": {"on_each_member's_sign": {"agree": 3, "disagree": 0}, "on_each_pair's_order": {"agree": 3, "disagree": 0}, "mean_difference": -0.533, "mean_absolute_difference_as_percent_of_the_mean_size": 18.3, "mean_absolute_difference_in_changes_between_members_as_percent_of_their_mean_size": 77.8}, "LDA against r²SCAN+rVV10": {"on_each_member's_sign": {"agree": 3, "disagree": 0}, "on_each_pair's_order": {"agree": 3, "disagree": 0}, "mean_difference": -0.643, "mean_absolute_difference_as_percent_of_the_mean_size": 22.1, "mean_absolute_difference_in_changes_between_members_as_percent_of_their_mean_size": 122.2}, "HSE06 against r²SCAN+rVV10": {"on_each_member's_sign": {"agree": 3, "disagree": 0}, "on_each_pair's_order": {"agree": 3, "disagree": 0}, "mean_difference": 0.86, "mean_absolute_difference_as_percent_of_the_mean_size": 29.5, "mean_absolute_difference_in_changes_between_members_as_percent_of_their_mean_size": 0.0}}}, {"quantity": "the barrier to uniform reversal by the layered hexagonal structure, in meV per formula unit", "methods_and_checks": ["DFT, from structures that the learned potential PET-MAD proposed. Each semilocal functional has its own relaxations, and any other method is a single point on those of r²SCAN+rVV10. A film is a bulk cell, strained from its own composition's stress-free wurtzite phase. A barrier is its top over the starting state, so it leaves out the larger climb from any lower structure on the way. Barriers have no measured values. The nearest checks against measurements follow, for r²SCAN+rVV10. The steepest slope of a uniform reversal's energy against its polarisation, in stress-free cells, against alloy films' coercive fields: 4.0 times as large on 9 values (mark 50%). This missed our marks. In clamped AlScN it's 6 times. Films switch by nuclei and moving walls. That slope's relative changes, against those of coercive fields: the changes are 39% off; 12 of 14 go the right way. This met our marks."], "members": [{"member": "n = 0 (Al32Sc16N48)", "r²SCAN+rVV10": 65.2, "r²SCAN": 76.2, "PBEsol": 34.0, "LDA": 24.6, "HSE06": 65.4}, {"member": "n = 4 (Al28Sc16Ga4N48)", "r²SCAN+rVV10": 82.5, "r²SCAN": 93.4, "PBEsol": 53.3, "LDA": 44.7, "HSE06": 84.2}, {"member": "n = 8 (Al24Sc16Ga8N48)", "r²SCAN+rVV10": 105.8, "r²SCAN": 116.7, "PBEsol": 77.5, "LDA": 70.4, "HSE06": 108.6}], "agreement": {"margin": 2.0, "all methods": {"on_each_member's_sign": {"agree": 3, "disagree": 0}, "on_each_pair's_order": {"agree": 3, "disagree": 0}}, "r²SCAN against r²SCAN+rVV10": {"on_each_member's_sign": {"agree": 3, "disagree": 0}, "on_each_pair's_order": {"agree": 3, "disagree": 0}, "mean_difference": 10.9, "mean_absolute_difference_as_percent_of_the_mean_size": 12.9, "mean_absolute_difference_in_changes_between_members_as_percent_of_their_mean_size": 0.2}, "PBEsol against r²SCAN+rVV10": {"on_each_member's_sign": {"agree": 3, "disagree": 0}, "on_each_pair's_order": {"agree": 3, "disagree": 0}, "mean_difference": -29.6, "mean_absolute_difference_as_percent_of_the_mean_size": 35.0, "mean_absolute_difference_in_changes_between_members_as_percent_of_their_mean_size": 7.1}, "LDA against r²SCAN+rVV10": {"on_each_member's_sign": {"agree": 3, "disagree": 0}, "on_each_pair's_order": {"agree": 3, "disagree": 0}, "mean_difference": -37.9, "mean_absolute_difference_as_percent_of_the_mean_size": 44.9, "mean_absolute_difference_in_changes_between_members_as_percent_of_their_mean_size": 12.8}, "HSE06 against r²SCAN+rVV10": {"on_each_member's_sign": {"agree": 3, "disagree": 0}, "on_each_pair's_order": {"agree": 3, "disagree": 0}, "mean_difference": 1.57, "mean_absolute_difference_as_percent_of_the_mean_size": 1.9, "mean_absolute_difference_in_changes_between_members_as_percent_of_their_mean_size": 6.4}}}, {"quantity": "the barrier on the lowest free path found, in meV per formula unit", "methods_and_checks": ["DFT, from structures that the learned potential PET-MAD proposed. Each semilocal functional has its own relaxations, and any other method is a single point on those of r²SCAN+rVV10. A film is a bulk cell, strained from its own composition's stress-free wurtzite phase. A barrier is its top over the starting state, so it leaves out the larger climb from any lower structure on the way. On a free path the rows of atoms needn't reverse in step, so its barrier depends on the cell's size. The main method is r²SCAN+rVV10. The other methods have only the saddle that is highest in the main one. Barriers have no measured values. The nearest checks against measurements follow, for r²SCAN+rVV10. The steepest slope of a uniform reversal's energy against its polarisation, in stress-free cells, against alloy films' coercive fields: 4.0 times as large on 9 values (mark 50%). This missed our marks. In clamped AlScN it's 6 times. Films switch by nuclei and moving walls. That slope's relative changes, against those of coercive fields: the changes are 39% off; 12 of 14 go the right way. This met our marks."], "members": [{"member": "n = 0 (Al32Sc16N48)", "r²SCAN+rVV10": 39.9, "r²SCAN": 41.0, "PBEsol": 31.0, "LDA": 24.3, "HSE06": 38.5}, {"member": "n = 4 (Al28Sc16Ga4N48)", "r²SCAN+rVV10": 46.1, "r²SCAN": 46.9, "PBEsol": 39.6, "LDA": 37.3, "HSE06": 45.1}, {"member": "n = 8 (Al24Sc16Ga8N48)", "r²SCAN+rVV10": 50.8, "r²SCAN": 51.0, "PBEsol": 45.0, "LDA": 44.2, "HSE06": 49.7}], "agreement": {"margin": 2.0, "all methods": {"on_each_member's_sign": {"agree": 3, "disagree": 0}, "on_each_pair's_order": {"agree": 3, "disagree": 0}}, "r²SCAN against r²SCAN+rVV10": {"on_each_member's_sign": {"agree": 3, "disagree": 0}, "on_each_pair's_order": {"agree": 3, "disagree": 0}, "mean_difference": 0.7, "mean_absolute_difference_as_percent_of_the_mean_size": 1.5, "mean_absolute_difference_in_changes_between_members_as_percent_of_their_mean_size": 8.3}, "PBEsol against r²SCAN+rVV10": {"on_each_member's_sign": {"agree": 3, "disagree": 0}, "on_each_pair's_order": {"agree": 3, "disagree": 0}, "mean_difference": -7.07, "mean_absolute_difference_as_percent_of_the_mean_size": 15.5, "mean_absolute_difference_in_changes_between_members_as_percent_of_their_mean_size": 28.4}, "LDA against r²SCAN+rVV10": {"on_each_member's_sign": {"agree": 3, "disagree": 0}, "on_each_pair's_order": {"agree": 3, "disagree": 0}, "mean_difference": -10.3, "mean_absolute_difference_as_percent_of_the_mean_size": 22.7, "mean_absolute_difference_in_changes_between_members_as_percent_of_their_mean_size": 82.6}, "HSE06 against r²SCAN+rVV10": {"on_each_member's_sign": {"agree": 3, "disagree": 0}, "on_each_pair's_order": {"agree": 3, "disagree": 0}, "mean_difference": -1.17, "mean_absolute_difference_as_percent_of_the_mean_size": 2.6, "mean_absolute_difference_in_changes_between_members_as_percent_of_their_mean_size": 3.7}}}, {"quantity": "the polarisation that reverses by the layered hexagonal structure, in μC/cm²", "methods_and_checks": ["DFT, from structures that the learned potential PET-MAD proposed. Each semilocal functional has its own relaxations, and any other method is a single point on those of r²SCAN+rVV10. A film is a bulk cell, strained from its own composition's stress-free wurtzite phase. The nearest checks against measurements follow, for r²SCAN+rVV10. The polarisation, against the remanent one of AlScN, AlBN, AlYN, AlGdN, GaScN and ZnMgO films: 7% off on 15 values (mark 10%); the changes are 37% off; 6 of 6 go the right way. This met our marks."], "members": [{"member": "n = 0 (Al32Sc16N48)", "r²SCAN+rVV10": 85.9, "r²SCAN": 88.4, "PBEsol": 79.5, "LDA": 76.9}, {"member": "n = 4 (Al28Sc16Ga4N48)", "r²SCAN+rVV10": 88.0, "r²SCAN": 90.1, "PBEsol": 83.4, "LDA": 81.5}, {"member": "n = 8 (Al24Sc16Ga8N48)", "r²SCAN+rVV10": 90.9, "r²SCAN": 92.7, "PBEsol": 87.7, "LDA": 86.6}], "agreement": {"margin": 0.3, "all methods": {"on_each_member's_sign": {"agree": 3, "disagree": 0}, "on_each_pair's_order": {"agree": 3, "disagree": 0}}, "r²SCAN against r²SCAN+rVV10": {"on_each_member's_sign": {"agree": 3, "disagree": 0}, "on_each_pair's_order": {"agree": 3, "disagree": 0}, "mean_difference": 2.13, "mean_absolute_difference_as_percent_of_the_mean_size": 2.4, "mean_absolute_difference_in_changes_between_members_as_percent_of_their_mean_size": 14.0}, "PBEsol against r²SCAN+rVV10": {"on_each_member's_sign": {"agree": 3, "disagree": 0}, "on_each_pair's_order": {"agree": 3, "disagree": 0}, "mean_difference": -4.73, "mean_absolute_difference_as_percent_of_the_mean_size": 5.4, "mean_absolute_difference_in_changes_between_members_as_percent_of_their_mean_size": 64.0}, "LDA against r²SCAN+rVV10": {"on_each_member's_sign": {"agree": 3, "disagree": 0}, "on_each_pair's_order": {"agree": 3, "disagree": 0}, "mean_difference": -6.6, "mean_absolute_difference_as_percent_of_the_mean_size": 7.5, "mean_absolute_difference_in_changes_between_members_as_percent_of_their_mean_size": 94.0}}}]}